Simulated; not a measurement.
{"formula": "Rh7Pt2", "space_group": "P-31m", "property": "orbital make-up of the electronic states", "method": {"name": "r²SCAN, with Löwdin's projections of the states", "program": "our DFT code", "known_error": "In our tests on 61 crystals, our DFT code and VASP agreed within 0.05 eV on a centre and 1 point on a share nine times in ten, but another choice of orbitals often changes a share by 10 to 60% of itself, and typically moves a centre by 0.1 eV, or by 0.3 for an early metal's d and 0.7 for a metal's p."}, "notes": ["Our DFT code projects the states on free atoms' orbitals, made orthogonal by Löwdin's method, and our own script averages over energy, so counts and shares are approximate.", "A shell's centre is the mean energy of the middle 80% of its filled states, over all its element's atoms, and its marks are the means around their 10% and 90% points. Its count includes its share of the bonds, so a formally empty shell has one too.", "Energies are from the Fermi level, and states are counted down to −12 eV. A shell may have gaps between its marks, so its centre is a mean and needn't be a level. Weight in a distant band can pull a mark far out, and the centre too.", "Densities of states are of both spins, and are converged to about 5%, except beside narrow peaks and in dips. Those at the Fermi level are averaged over about 0.1 eV, so beside a steep edge they take in its tail.", "The rest of the states lies in shells that aren't named, such as most elements' outer s, or in no orbital, as between the atoms. Most metals' empty p shells aren't projected on, so their neighbours' counts and shares take in part of that weight.", "These states are calculated without spin–orbit coupling, which would split Pt 5d."], "values": {"filled_shells": {"Rh 4d": {"electrons_per_atom": 8.1, "centre_eV": -3.07, "lower_mark_eV": -5.6, "upper_mark_eV": -0.7}, "Pt 5d": {"electrons_per_atom": 8.8, "centre_eV": -3.98, "lower_mark_eV": -6.2, "upper_mark_eV": -1.1}}, "states_at_the_fermi_level_per_eV_per_atom": 1.5, "mean_states_per_eV_per_atom_in_ranges_from_the_fermi_level": {"−1.5 to 0 eV": 1.2, "−0.3 to 0 eV": 1.23, "0 to 0.3 eV": 1.68, "0 to 1.5 eV": 0.96}, "shares_at_the_fermi_level_percent": {"Rh 4d": 81, "Pt 5d": 15, "the rest": 4}, "states_at_the_fermi_level_per_eV_per_atom_of_its_element": {"Rh 4d": 1.57, "Pt 5d": 1.0}}, "structure": {"cell": {"a": 4.693, "c": 6.64}, "sites": [["Rh", "1a", 0, 0, 0], ["Rh", "6k", 0.3314, 0, 0.3381], ["Pt", "2c", "1/3", "2/3", 0]], "relaxed_in": "r²SCAN", "starting_structure": "a calculated one from the Alexandria database"}, "ground_state": {"method": "r²SCAN", "program": "our DFT code", "energy_above_hull_meV_per_atom": 8, "magnetic_order": "none"}, "notes_on_the_results": {"notes": ["Within 1.5 eV of the Fermi level the density of states, per eV and atom and averaged over about 0.1 eV, is highest (2.05) at +0.35 eV. Within 1.5 eV of the Fermi level it is lowest (0.23) at the upper end of that range."]}, "run_times": {"this_property": ["Our DFT code, r²SCAN single point with density of states (9 atoms, 486 k-points, 2,560-point k-mesh for the density of states): 20 s on 16 vCPUs (AMD EPYC)."]}}